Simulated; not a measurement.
{"formula": "Y4PtCu3", "space_group": "Pmm2", "property": "relaxed structure and formation energy", "method": {"name": "r²SCAN", "program": "dft", "known_error": "On alloys and other crystals with few anions or none in our tests, it missed measured formation enthalpies by 0.05 eV per atom and volumes by 1.5% on average. Its competing phases and elements may have used any of our builds. Put on one zero, their energies agreed within 0.13 meV per atom in nine of ten, but about one magnetic run in fifty ended in another state."}, "notes": ["A learned potential took the relaxation's first steps, and DFT finished it. No distortion of lower symmetry was looked for, except any that an order of spins or orbitals brings, so the crystal may be unstable against one.", "The values with spin–orbit coupling rest on a further run, with no atom moved. All the others leave it out.", "The hull is built from a list of measured and predicted phases of these elements, in the same method. Most of those were relaxed by a learned potential and then loosely by DFT, which in a few left the potential's cell as it was.", "In our tests the cohesive energies of 22 transition metals missed by 0.4 eV per atom on average, and a compound carries its elements' errors in proportion.", "The states at the Fermi level are averaged over about 0.1 eV.", "A label such as Y1 counts that element's sites, in the structure's order.", "The formation energy is relative to hcp Y (ferromagnetic in r²SCAN, unlike the real metal; the moments lower that metal by about 40 meV per Y atom), fcc Pt and fcc Cu.", "Our list of phases has no other structure of this formula, so none was compared."], "structure": {"cell": {"a": 3.774, "b": 4.459, "c": 10.334}, "sites": [["Y", "1a", 0, 0, 0], ["Y", "1b", 0, 0.5, 0.2786], ["Y", "1c", 0.5, 0, 0.5029], ["Y", "1d", 0.5, 0.5, 0.7785], ["Pt", "1a", 0, 0, 0.7179], ["Cu", "1b", 0, 0.5, 0.5628], ["Cu", "1c", 0.5, 0, 0.2094], ["Cu", "1d", 0.5, 0.5, 0.0703]], "relaxed_in": "r²SCAN", "before_relaxation": {"source": "a calculated one from the Alexandria database", "space_group": "Pmm2", "cell": {"a": 3.82, "b": 4.452, "c": 10.383}, "sites": [["Y", "1a", 0, 0, 0], ["Y", "1b", 0, 0.5, 0.2807], ["Y", "1c", 0.5, 0, 0.503], ["Y", "1d", 0.5, 0.5, 0.7799], ["Pt", "1a", 0, 0, 0.719], ["Cu", "1b", 0, 0.5, 0.5629], ["Cu", "1c", 0.5, 0, 0.2116], ["Cu", "1d", 0.5, 0.5, 0.0701]]}}, "values": {"formation_energy_eV_per_atom": -0.532, "energy_above_hull_meV_per_atom": 8, "cohesive_energy_eV_per_atom": 4.76, "band_gap_eV": 0.0, "states_at_fermi_level_per_eV_per_atom": 0.69, "unenhanced_sommerfeld_coefficient_mJ_per_K2_per_mol_of_atoms": 1.62, "density_g_per_cm3": 7.08, "volume_Å3_per_atom": 21.74, "magnetic_order": "none", "formation_energy_with_spin_orbit_eV_per_atom": -0.527, "band_gap_with_spin_orbit_eV": 0.0, "states_at_fermi_level_with_spin_orbit_per_eV_per_atom": 0.69, "dimensions_of_bonding": 3, "is_polar": true, "nearest_neighbours_Å": {"Cu–Cu": 2.65, "Pt–Cu": 2.75, "Y–Cu": 2.86, "Y–Pt": 2.91}, "neighbours": {"Y1": "6 Cu (2 at 2.87 and 4 at 3.01 Å), 1 Pt at 2.91 Å and 8 Y (2 at 3.64, 4 at 3.71 and 2 at 3.77 Å)", "Y2": "7 Cu (2 at 2.86, 1 at 2.94 and 4 at 3.01 Å) and 8 Y (2 at 3.64, 4 at 3.73 and 2 at 3.77 Å)", "Y3": "2 Pt at 2.92 Å, 5 Cu (4 at 2.99 and 1 at 3.03 Å) and 8 Y (2 at 3.62, 4 at 3.73 and 2 at 3.77 Å)", "Y4": "3 Cu (2 at 2.92 and 1 at 3.02 Å), 4 Pt at 2.99 Å and 8 Y (2 at 3.62, 4 at 3.71 and 2 at 3.77 Å)", "Pt": "2 Cu at 2.75 Å and 7 Y (1 at 2.91, 2 at 2.92 and 4 at 2.99 Å)", "Cu1": "2 Pt at 2.75 Å and 7 Y (2 at 2.92, 1 at 2.94 and 4 at 2.99 Å)", "Cu2 and Cu3": "2 Cu at 2.65 Å and 7 Y at 2.86 to 3.03 Å"}, "shortest_distances_of_other_pairs_Å": {"Pt–Pt": 3.77}, "lowest_mixture_of_other_formulas": [{"formula": "YCu", "space_group": "Pnma", "share_of_atoms": 0.5, "formation_energy_eV_per_atom": -0.242, "structure_is_from": "the Materials Project"}, {"formula": "Y2PtCu", "space_group": "P2_1/m", "share_of_atoms": 0.5, "formation_energy_eV_per_atom": -0.838, "structure_is_from": "Alexandria"}], "energy_above_that_mixture_meV_per_atom": 8}, "notes_on_the_results": {"notes": ["The relaxed crystal is itself among the listed phases, one from Alexandria.", "No lower state came from starting with parallel or opposed spins."]}, "run_times": {"relaxation_and_ground_state": ["The learned potential PET-MAD, first guess at the structure, which DFT may not use (8 atoms): 27 s on 4 vCPUs (Intel Xeon).", "r²SCAN single point, 8 runs: from 7 s (8 atoms, 192 k-points, light settings) to 2.5 min (16 atoms, 96 k-points, spin-polarised, light settings) on 4 vCPUs, summing to 6.0 min.", "r²SCAN single point, 4 runs: from 7 s (8 atoms, 504 k-points) to 22 s (16 atoms, 96 k-points, spin-polarised, light settings) on 16 vCPUs (AMD EPYC), summing to 54 s.", "r²SCAN relaxation, 2 runs (8 atoms, 5 steps): 18 s (210 k-points) and 38 s (504 k-points) on 4 vCPUs (AMD EPYC 9R45).", "r²SCAN single point with band energies (8 atoms, 252 k-points, bands at 237 k-points): 69 s on 4 vCPUs (Intel Xeon Platinum 8175M).", "r²SCAN single point with density of states (8 atoms, 120 k-points, 960-point k-mesh for the density of states): 26 s on 4 vCPUs (Intel Xeon 6975P-C).", "r²SCAN+SOC single point with density of states (8 atoms, 120 k-points, 960-point k-mesh for the density of states): 80 s on 4 vCPUs (Intel Xeon 6975P-C).", "Together these used 56 vCPU-minutes."]}}